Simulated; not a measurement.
{"formula": "VMoB", "space_group": "Pnma", "property": "Bader charges", "method": {"name": "r²SCAN, with Bader's analysis of the density", "program": "our DFT code", "known_error": "In our tests on over 100 crystals, our DFT code's and VASP's mean charges of an element differed by 0.01 e in the median, and by about 0.3 e at most, in perchlorates, where our DFT code's match a calculation with all the electrons."}, "notes": ["A Bader charge is not an oxidation state: in a salt it's usually smaller, and in an alloy it also counts how the atoms share the space.", "Our own script averages the atoms' charges, and gives any maximum of the density on a bond between two like atoms of a non-metal or metalloid to those atoms.", "Electrons between the atoms, as in an electride, count as an atom's unless the density has a maximum there."], "values": {"mean_charges_e": {"V": 0.88, "Mo": 0.44, "B": -1.32}, "mean_basin_volumes_Å3": {"V": 9.2, "Mo": 14.1, "B": 10.4}}, "structure": {"cell": {"a": 5.912, "b": 3.105, "c": 7.326}, "sites": [["V", "4c", 0.1415, 0.25, 0.0584], ["Mo", "4c", 0.0324, 0.25, 0.674], ["B", "4c", 0.262, 0.25, 0.3574]], "relaxed_in": "r²SCAN", "starting_structure": "a calculated one from the Alexandria database"}, "ground_state": {"method": "r²SCAN", "program": "our DFT code", "energy_above_hull_meV_per_atom": 51, "magnetic_order": "none"}, "run_times": {"this_property": ["Our DFT code, r²SCAN single point with Bader charges (12 atoms, 660 k-points): 54 s on 4 vCPUs (Intel Xeon)."]}}